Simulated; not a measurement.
{"series": "A free film of monoclinic (P2₁/c) HfO2 with (-111) faces, 2 layers of cations thick, at its crystal's own lattice, with both faces ended alike", "what_changes": "the ending", "about": "These values are gathered from the members' own records, and the series may have further members that aren't given here. A pair of members is compared in the methods that have both. The methods disagree on it if two put it in opposite orders, each by more than any stated margin, and it's otherwise too close to tell if one is within that margin. Signs are counted likewise. A percentage is null where the mean size is within the margin. Agreement between methods doesn't show that they're right.", "quantities": [{"quantity": "the film's gap, in eV", "methods_and_checks": [{"for": ["bare"], "about": "Single points, in VASP unless another code is named, on r²SCAN+rVV10 structures that the learned potential PET-MAD searched, at 0 K with static nuclei. One-shot HSE06 is HSE06's energy and levels on r²SCAN+rVV10's orbitals, without self-consistency. The crystals' ionisation energies in HSE06, one-shot or self-consistent, against 9 from photoemission on oxides and GaN: 7% off on average (our mark is 10%), and 3 are too large in size; the changes between them are 71% off (mark 50%), and 24 of 27 go the right way. This missed our marks. A search with twice the effort, from another seed, found a lower form, by over 0.02 J/m², in 0 of 40 bare films that keep their phase. The largest gain was 0.00 J/m², or 0% of their mean surface energy. The records give the forms so found, but a film with no such start may have missed as much. One-shot gaps are wider than self-consistent ones by 10% in TiO2, 32% in CeO2, and within 5% of them in our other compounds that had both."}, {"for": ["4 × (H2O taken up) on each face"], "about": "Single points, in VASP unless another code is named, on r²SCAN+rVV10 structures that the learned potential PET-MAD searched, at 0 K with static nuclei. One-shot HSE06 is HSE06's energy and levels on r²SCAN+rVV10's orbitals, without self-consistency. The crystals' ionisation energies in HSE06, one-shot or self-consistent, against 9 from photoemission on oxides and GaN: 7% off on average (our mark is 10%), and 3 are too large in size; the changes between them are 71% off (mark 50%), and 24 of 27 go the right way. This missed our marks. A search with twice the effort, from another seed, found a lower form, by over 0.02 J/m², in 3 of 34 films with an ending or moved ions that keep their phase. The largest gain was 0.09 J/m², or 8% of their mean surface energy. The records give the forms so found, but a film with no such start may have missed as much. With hydrogen on the faces, the levels depend on which of several nearly tied arrangements is lowest. In 33 of our first 94 watered films with several forms, those within 0.1 eV of each other differed by over 0.5 eV in the vacuum's step, and by up to 1.9 eV, or 30% of an ionisation energy. One-shot gaps are wider than self-consistent ones by 10% in TiO2, 32% in CeO2, and within 5% of them in our other compounds that had both."}, {"for": ["4 × (O replaced by 2 F) on each face"], "about": "Single points, in VASP unless another code is named, on r²SCAN+rVV10 structures that the learned potential PET-MAD searched, at 0 K with static nuclei. One-shot HSE06 is HSE06's energy and levels on r²SCAN+rVV10's orbitals, without self-consistency. The crystals' ionisation energies in HSE06, one-shot or self-consistent, against 9 from photoemission on oxides and GaN: 7% off on average (our mark is 10%), and 3 are too large in size; the changes between them are 71% off (mark 50%), and 24 of 27 go the right way. This missed our marks. A search with twice the effort, from another seed, found a lower form, by over 0.02 J/m², in 3 of 34 films with an ending or moved ions that keep their phase. The largest gain was 0.09 J/m², or 8% of their mean surface energy. The records give the forms so found, but a film with no such start may have missed as much. One-shot gaps are wider than self-consistent ones by 10% in TiO2, 32% in CeO2, and within 5% of them in our other compounds that had both."}], "members": [{"member": "bare", "r²SCAN+rVV10": 4.41, "one-shot HSE06": 5.52, "HSE06": 5.4}, {"member": "4 × (H2O taken up) on each face", "note": "Some of its molecules are on no cation, and its levels depend on how those are turned, so they aren't compared."}, {"member": "4 × (O replaced by 2 F) on each face", "note": "It lies on another cut of the crystal than the one that breaks the fewest bonds, on which it ended higher or left its phase. Its cut leaves part of a rumpled layer on each face, so each of its layers here joins parts of two. Like films may lie on either cut, and a difference between them can be mainly due to that. The bare film that its change counts from lies on another cut of the crystal, so that change includes rearranging the film from one cut to the other. Its cut leaves two unlike faces.", "r²SCAN+rVV10": 5.64, "one-shot HSE06": 6.94, "HSE06": 6.84}], "agreement": {"margin": 0.05, "all methods": {"on_each_member's_sign": {"agree": 2, "disagree": 0}, "on_each_pair's_order": {"agree": 1, "disagree": 0}}, "one-shot HSE06 against r²SCAN+rVV10": {"on_each_member's_sign": {"agree": 2, "disagree": 0}, "on_each_pair's_order": {"agree": 1, "disagree": 0}, "mean_difference": 1.21, "mean_absolute_difference_as_percent_of_the_mean_size": 24.0, "mean_absolute_difference_in_changes_between_members_as_percent_of_their_mean_size": 15.4}, "HSE06 against r²SCAN+rVV10": {"on_each_member's_sign": {"agree": 2, "disagree": 0}, "on_each_pair's_order": {"agree": 1, "disagree": 0}, "mean_difference": 1.1, "mean_absolute_difference_as_percent_of_the_mean_size": 21.8, "mean_absolute_difference_in_changes_between_members_as_percent_of_their_mean_size": 17.1}}}, {"quantity": "the crystal's ionisation energy through the film's faces, as their mean, in eV", "methods_and_checks": [{"for": ["bare"], "about": "Single points, in VASP unless another code is named, on r²SCAN+rVV10 structures that the learned potential PET-MAD searched, at 0 K with static nuclei. One-shot HSE06 is HSE06's energy and levels on r²SCAN+rVV10's orbitals, without self-consistency. The crystals' ionisation energies in HSE06, one-shot or self-consistent, against 9 from photoemission on oxides and GaN: 7% off on average (our mark is 10%), and 3 are too large in size; the changes between them are 71% off (mark 50%), and 24 of 27 go the right way. This missed our marks. A search with twice the effort, from another seed, found a lower form, by over 0.02 J/m², in 0 of 40 bare films that keep their phase. The largest gain was 0.00 J/m², or 0% of their mean surface energy. The records give the forms so found, but a film with no such start may have missed as much. One-shot gaps are wider than self-consistent ones by 10% in TiO2, 32% in CeO2, and within 5% of them in our other compounds that had both."}, {"for": ["4 × (H2O taken up) on each face"], "about": "Single points, in VASP unless another code is named, on r²SCAN+rVV10 structures that the learned potential PET-MAD searched, at 0 K with static nuclei. One-shot HSE06 is HSE06's energy and levels on r²SCAN+rVV10's orbitals, without self-consistency. The crystals' ionisation energies in HSE06, one-shot or self-consistent, against 9 from photoemission on oxides and GaN: 7% off on average (our mark is 10%), and 3 are too large in size; the changes between them are 71% off (mark 50%), and 24 of 27 go the right way. This missed our marks. A search with twice the effort, from another seed, found a lower form, by over 0.02 J/m², in 3 of 34 films with an ending or moved ions that keep their phase. The largest gain was 0.09 J/m², or 8% of their mean surface energy. The records give the forms so found, but a film with no such start may have missed as much. With hydrogen on the faces, the levels depend on which of several nearly tied arrangements is lowest. In 33 of our first 94 watered films with several forms, those within 0.1 eV of each other differed by over 0.5 eV in the vacuum's step, and by up to 1.9 eV, or 30% of an ionisation energy. One-shot gaps are wider than self-consistent ones by 10% in TiO2, 32% in CeO2, and within 5% of them in our other compounds that had both."}, {"for": ["4 × (O replaced by 2 F) on each face"], "about": "Single points, in VASP unless another code is named, on r²SCAN+rVV10 structures that the learned potential PET-MAD searched, at 0 K with static nuclei. One-shot HSE06 is HSE06's energy and levels on r²SCAN+rVV10's orbitals, without self-consistency. The crystals' ionisation energies in HSE06, one-shot or self-consistent, against 9 from photoemission on oxides and GaN: 7% off on average (our mark is 10%), and 3 are too large in size; the changes between them are 71% off (mark 50%), and 24 of 27 go the right way. This missed our marks. A search with twice the effort, from another seed, found a lower form, by over 0.02 J/m², in 3 of 34 films with an ending or moved ions that keep their phase. The largest gain was 0.09 J/m², or 8% of their mean surface energy. The records give the forms so found, but a film with no such start may have missed as much. One-shot gaps are wider than self-consistent ones by 10% in TiO2, 32% in CeO2, and within 5% of them in our other compounds that had both."}], "members": [{"member": "bare", "r²SCAN+rVV10": 7.09, "one-shot HSE06": 7.83, "HSE06": 7.79}, {"member": "4 × (H2O taken up) on each face", "note": "Some of its molecules are on no cation, and its levels depend on how those are turned, so they aren't compared."}, {"member": "4 × (O replaced by 2 F) on each face", "note": "It lies on another cut of the crystal than the one that breaks the fewest bonds, on which it ended higher or left its phase. Its cut leaves part of a rumpled layer on each face, so each of its layers here joins parts of two. Like films may lie on either cut, and a difference between them can be mainly due to that. The bare film that its change counts from lies on another cut of the crystal, so that change includes rearranging the film from one cut to the other. Its cut leaves two unlike faces.", "r²SCAN+rVV10": 10.06, "one-shot HSE06": 10.8, "HSE06": 10.96}], "agreement": {"margin": 0.05, "all methods": {"on_each_member's_sign": {"agree": 2, "disagree": 0}, "on_each_pair's_order": {"agree": 1, "disagree": 0}}, "one-shot HSE06 against r²SCAN+rVV10": {"on_each_member's_sign": {"agree": 2, "disagree": 0}, "on_each_pair's_order": {"agree": 1, "disagree": 0}, "mean_difference": 0.74, "mean_absolute_difference_as_percent_of_the_mean_size": 8.6, "mean_absolute_difference_in_changes_between_members_as_percent_of_their_mean_size": 0.0}, "HSE06 against r²SCAN+rVV10": {"on_each_member's_sign": {"agree": 2, "disagree": 0}, "on_each_pair's_order": {"agree": 1, "disagree": 0}, "mean_difference": 0.8, "mean_absolute_difference_as_percent_of_the_mean_size": 9.3, "mean_absolute_difference_in_changes_between_members_as_percent_of_their_mean_size": 6.7}}}, {"quantity": "the mean surface stress, in N/m", "methods_and_checks": [{"for": ["bare"], "about": "Single points, in VASP unless another code is named, on r²SCAN+rVV10 structures that the learned potential PET-MAD searched, at 0 K with static nuclei. One-shot HSE06 is HSE06's energy and levels on r²SCAN+rVV10's orbitals, without self-consistency. It hasn't been checked against measurements. A search with twice the effort, from another seed, found a lower form, by over 0.02 J/m², in 0 of 40 bare films that keep their phase. The largest gain was 0.00 J/m², or 0% of their mean surface energy. The records give the forms so found, but a film with no such start may have missed as much."}, {"for": ["4 × (H2O taken up) on each face", "4 × (O replaced by 2 F) on each face"], "about": "Single points, in VASP unless another code is named, on r²SCAN+rVV10 structures that the learned potential PET-MAD searched, at 0 K with static nuclei. One-shot HSE06 is HSE06's energy and levels on r²SCAN+rVV10's orbitals, without self-consistency. It hasn't been checked against measurements. A search with twice the effort, from another seed, found a lower form, by over 0.02 J/m², in 3 of 34 films with an ending or moved ions that keep their phase. The largest gain was 0.09 J/m², or 8% of their mean surface energy. The records give the forms so found, but a film with no such start may have missed as much."}], "members": [{"member": "bare", "r²SCAN+rVV10": 3.23}, {"member": "4 × (H2O taken up) on each face", "note": "Some of its molecules are on no cation, and its levels depend on how those are turned, so they aren't compared.", "r²SCAN+rVV10": 1.38}, {"member": "4 × (O replaced by 2 F) on each face", "note": "It lies on another cut of the crystal than the one that breaks the fewest bonds, on which it ended higher or left its phase. Its cut leaves part of a rumpled layer on each face, so each of its layers here joins parts of two. Like films may lie on either cut, and a difference between them can be mainly due to that. The bare film that its change counts from lies on another cut of the crystal, so that change includes rearranging the film from one cut to the other. Its cut leaves two unlike faces.", "r²SCAN+rVV10": 0.12}]}]}